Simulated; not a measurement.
{"formula": "CaAu2Bi", "space_group": "Amm2", "property": "Mössbauer parameters", "of": {"nucleus": "197Au"}, "method": {"name": "r²SCAN", "program": "dft", "known_error": "Those of linear gold(I) were 11 to 38% too small, and those of square-planar gold(III) up to 1.9 mm/s off, most of all where the measured one is near zero."}, "notes": ["Spin–orbit coupling is left out, which can move the gradients at and beside Au and Bi. In our tests it moved some heavy elements' by next to nothing, and Bi's in Bi₂Se₃ by over half.", "The line was fitted to shifts from −1.47 to +2.45 mm/s, so one outside that range may be further off."], "values": {"sites": {"Au1": {"isomer_shift_mm_per_s": null, "quadrupole_splitting_mm_per_s": -1.38, "Vzz_1e21_V_per_m2": -13.0, "asymmetry": 0.04, "Vzz_axis": "along a"}, "Au2": {"isomer_shift_mm_per_s": null, "quadrupole_splitting_mm_per_s": 2.63, "Vzz_1e21_V_per_m2": 24.8, "asymmetry": 0.03, "Vzz_axis": "along b"}}}, "structure": {"cell": {"a": 4.407, "b": 4.085, "c": 10.871}, "sites": [["Ca", "2a", 0, 0, 0], ["Au", "2a", 0, 0, 0.2796], ["Au", "2b", 0.5, 0, 0.4431], ["Bi", "2b", 0.5, 0, 0.7111]], "relaxed_in": "r²SCAN", "starting_structure": "a calculated one from the Open Quantum Materials Database"}, "ground_state": {"method": "r²SCAN", "program": "dft", "energy_above_hull_meV_per_atom": 114, "magnetic_order": "none"}, "notes_on_the_results": {"notes": ["The parameters are for atoms at rest. Velocities are for the γ ray of 77.3 keV. The splitting has the sign of eQVzz, for the ground level's tabulated quadrupole moment Q of +547 mb (Stone, IAEA, INDC(NDS)-0833, 2021). A site's number counts its element's sites in the structure's order.", "At Au1 the isomer shift comes out as +3.99 mm/s.", "At Au2 the isomer shift comes out as +4.90 mm/s.", "By Löwdin's projections in the DFT code, Au1's d orbitals hold 9.70 electrons, and dxy + dx²−y² − (dxz + dyz)/2 − dz² is +0.02, with z along the axis of Vzz; Au2's d orbitals hold 9.70 electrons, and dxy + dx²−y² − (dxz + dyz)/2 − dz² is −0.01, with z along the axis of Vzz. These counts move charge from anions to cations, so they compare only between sites with like neighbours, and to about 0.03 electron. A positive imbalance makes Vzz more positive, but uneven p orbitals, which aren't counted, often outweigh it.", "The isomer shift is against a source in Pt, from the density at the nucleus by a straight line that is fitted to the measured shifts of 12 sites. It misses those by nearly a fifth of their range, so the shift isn't given as a value."]}, "run_times": {"this_property": ["r²SCAN single point with electric field gradients (4 atoms, 10,880 k-points): 3.6 min on 4 vCPUs (Intel Xeon).", "r²SCAN single point with electric field gradients on a coarser k-mesh as a check (4 atoms, 4,200 k-points): 77 s on 4 vCPUs (Intel Xeon).", "r²SCAN single point (4 atoms, 2,112 k-points): 77 s on 4 vCPUs (Intel Xeon).", "Together these used 25 vCPU-minutes."]}}